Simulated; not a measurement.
{"film": "amorphous InGaZnO₄ (cooled at 3 K/ps)", "defect": "an oxygen vacancy", "method": "Plane-wave PAW DFT in VASP 6.6.1, with the potentials In_d, Ga_d_GW, Zn, O and H, at 450 eV, in a periodic amorphous cell of about 72 metal atoms, made self-consistent at the one k-point (¼, ¼, ¼). Each run begins with a rough one in PBEsol, which in a charged cell gives a BRMIX warning, as it starts from neutral atoms. Every run is a single point at a structure that r²SCAN relaxed in our DFT code, in a cell that a learned potential had quenched. A defect's structure is a minimum from a search about one site. It needn't be the lowest there, nor its charge the stable one. The cell has one defect for about 100 O, and a uniform background cancels any charge. Its O are matched to the perfect film's by the least movement, which also names any vacant site, and a distance from the defect is from the nearest of that site and its H. r²SCAN and LAK are meta-GGAs, and HSE06 is a screened hybrid. A quadrupole coupling, as NMR sees it, is C_Q = eQV_zz/h, where V_zz is the largest principal value in size of the electric field gradient at the nucleus, with the atoms at rest and no spin. η is that tensor's asymmetry, from 0 to 1, and near 1 the sign of C_Q means little. Q is 2.85783 for ²H, −25.58 for ¹⁷O, 772 for ¹¹⁵In, 107 for ⁷¹Ga and 122 for ⁶⁷Zn, in mb (Pyykkö, Mol. Phys. 116, 1328, 2018), the last good to 8%. The cores are frozen, so their polarisation is left out. The atoms described are any H, any hydroxyl's O, the nearest metal to any H on metal and, where electrons are trapped, the nearby metal or pair of metals whose spheres gain most s electrons in r²SCAN. Beside an H, those must also match the metals that hold the electrons in our DFT code. If that leaves no O or no metal, the most changed one is added, which is that within 4 Å whose 1s level the defect moves most, up or down. In, Ga and Zn count as bonded to O within 2.65, 2.35 and 2.5 Å, and to H within 2.45, 2.2 and 2.25, and H to O within 1.3.", "film's_making": "The film is modelled by 8 cubic, periodic and stoichiometric cells of 168 atoms, with no surface and no hydrogen of their own. A learned potential cooled each from a melt, at 3 K/ps from 1,900 to 700 K, at no pressure. r²SCAN relaxed the cells to zero pressure, though a cube keeps a shear stress of about 1 GPa, and aged them: it put a vacancy (neutral, and +2) or a proton at each O, or a hydride beside each metal atom, relaxed, undid that and relaxed again, and kept any form that was over 0.04 eV lower with no O–O or metal–metal bond. A wider search can still find lower ones. A sputtered or ALD film isn't made so, and its structure may differ.", "known_errors": "Against PySCF's r²SCAN with all electrons in 11 small molecules, the gradients at In, Ga and Zn were on average 10 to 12% too small with the usual potentials, and 2 to 4% with semicore ones, which free the next s and p shells. With either they were about 4% too small at O, and 3% too large at H. In four cells of amorphous InGaZnO₄, semicore potentials raised In's by 10%, Ga's by 9% and Zn's by 4%. No value here is corrected for that. In five defects' cells with the usual potentials, a cutoff of 600 eV or four k-points moved an element's in r²SCAN by under 1% on average. No larger cell was tried, and no second code has repeated a film.", "lab_check": "Against seven measured couplings of Zn, Ga and O in crystalline oxides and hydroxides, r²SCAN's median miss was 20%, which misses our bar of 15%, LAK's 20% and HSE06's 18%. r²SCAN's were 20 to 26% too small at three Ga, 43% at the one Zn, and up to 17% too large at three O. With semicore potentials, which we tried afterwards, its median miss was 18%. We found none at In or H, or in a film.", "series": "Quadrupole couplings: oxygen vacancies in amorphous InGaZnO₄ (cooled at 3 K/ps)", "cell": {"name": "cell 8, site 156", "atoms_with_no_defect": "In24 Ga24 Zn24 O96", "side_Å": 12.8, "film's_density_g/cm³": 5.88}, "charge": "0", "metals_about_the_vacant_site_in_the_perfect_film": "In3Zn", "atoms_within_4_Å_of_the_defect_or_described_below,_by_their_numbers_in_this_cell,_xyz_in_Å": "the vacant site: 0.00 0.00 0.00; Zn 69: 0.70 1.40 0.77; In 18: 0.84 -1.57 -0.03; In 21: -1.93 -0.70 1.65; O 85: -2.81 0.13 -0.23; O 143: -1.35 -2.47 0.42; O 131: -0.92 2.43 1.20; O 101: 1.32 -1.07 -2.32; O 118: -0.74 2.24 -1.76; O 83: -0.55 0.33 2.97; In 2: 0.25 0.74 -2.99; O 126: 2.15 0.80 2.11; O 114: 1.39 -1.96 2.12; In 9: -2.34 2.27 -0.39; Ga 35: 1.14 -0.42 3.11; O 84: 2.09 1.45 -2.19; Ga 36: 2.99 -0.19 -1.71; Ga 32: -2.89 -0.45 -2.00; O 112: -1.56 -0.23 -3.23; O 134: 3.20 -1.59 -0.42; O 103: 1.37 3.34 0.29; O 160: 1.05 -3.62 -0.81; Ga 43: 2.03 3.11 -1.40", "about_this_form": ["In r²SCAN this form's highest filled level lies 0.3 to 0.7 eV under the conduction edge. "], "nuclei": [{"nucleus": "¹⁷O of atom 114", "is": "the most changed O within 4 Å", "neighbours_(and_how_many_O_each_metal_has)": "Ga at 1.85 Å (4 O), In at 2.06 Å (5 O), In at 2.26 Å (5 O)", "from_the_defect_Å": 3.21, "in_the_perfect_film": "Ga at 1.86 Å (4 O), In at 2.08 Å (5 O), In at 2.17 Å (6 O)", "moved_from_there_Å": 0.07, "in_the_perfect_film_in_r²SCAN": {"C_Q_MHz": 5.45, "η": 0.07}, "C_Q_MHz": {"r²SCAN": 5.07, "LAK": 4.71, "HSE06": 5.31}, "η": {"r²SCAN": 0.3, "LAK": 0.28, "HSE06": 0.32}}, {"nucleus": "¹¹⁵In of atom 18", "is": "a metal with a share of the trapped electrons", "neighbours": "O at 2.21, 2.26, 2.39, 2.40 and 2.40 Å; nearest metal Ga at 3.07 Å", "from_the_defect_Å": 1.78, "in_the_perfect_film": "O at 2.10, 2.10, 2.17, 2.27, 2.34 and 2.35 Å; nearest metal Ga at 3.12 Å", "moved_from_there_Å": 0.31, "s_electrons_gained_in_r²SCAN": 0.15, "in_the_perfect_film_in_r²SCAN": {"C_Q_MHz": -225, "η": 0.3}, "C_Q_MHz": {"r²SCAN": -208, "LAK": -222, "HSE06": -226}, "η": {"r²SCAN": 0.48, "LAK": 0.44, "HSE06": 0.47}}], "other_atoms_within_4_Å": {"columns": "the atom (and its neighbours), its distance from the defect in Å, C_Q in MHz in the perfect film in r²SCAN, the same here in r²SCAN, LAK and HSE06, and η here in r²SCAN", "rows": ["Zn 69 (3 O, was 4 O) 1.75 24.8 -19.9 -20.1 -20.4 0.83", "In 21 (5 O, was 6 O) 2.64 -130 -109 -108 -112 0.21", "O 85 (In3Ga) 2.82 -3.19 -3.66 -3.51 -3.79 0.04", "O 143 (In2GaZn) 2.84 -2.85 -3.08 -2.94 -3.24 0.62", "O 131 (In2Zn2) 2.86 -2.55 2.66 2.48 2.77 0.75", "O 101 (In2Ga2) 2.87 -1.77 -1.48 1.41 -1.43 0.90", "O 118 (In3) 2.94 2.96 3.72 3.43 3.93 0.33", "O 83 (In2Ga) 3.04 5.71 5.85 5.59 6.05 0.29", "In 2 (6 O, was 5 O) 3.09 384 273 270 285 0.70", "O 126 (Ga2Zn) 3.12 2.55 2.98 2.71 3.08 0.49", "In 9 (6 O) 3.28 -241 -190 -189 -201 0.30", "Ga 35 (4 O) 3.33 9.7 8.7 8.7 9.0 0.78", "O 84 (InGa2) 3.35 -3.97 3.99 3.78 4.15 0.80", "Ga 36 (5 O) 3.45 12.0 17.4 17.6 17.9 0.29", "Ga 32 (4 O) 3.54 8.6 -10.9 -11.0 -11.5 0.92", "O 112 (InGaZn) 3.59 5.63 5.34 4.96 5.54 0.75", "O 134 (In2GaZn) 3.60 1.41 1.58 1.44 1.76 0.80", "O 103 (GaZn3) 3.62 3.05 2.76 2.64 2.88 0.96", "O 160 (In2GaZn) 3.86 4.49 4.35 4.15 4.55 0.69", "Ga 43 (4 O) 3.96 11.9 -14.1 -14.3 -14.8 0.74"]}, "run_times": ["r²SCAN ground state, with core levels and field gradients, in VASP, 2 runs (167 to 168 atoms): 799 to 886 s each on 16 vCPUs (AMD EPYC).", "LAK ground state, with core levels and field gradients, in VASP (167 atoms): 718 s on 16 vCPUs (Intel Xeon).", "HSE06 ground state, with core levels and field gradients, in VASP (167 atoms): 3,408 s on 16 vCPUs (Intel Xeon)."]}